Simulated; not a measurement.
{"formula": "TiCoRhCu", "space_group": "Pmmm", "property": "electric field gradients and quadrupole couplings", "method": {"name": "r²SCAN", "program": "dft", "known_error": "In our tests on 74 crystals, none a known magnet or with a U, 83 quadrupole couplings lay typically 10% from the measured ones, but small ones can be far off, and in four salts with nearly degenerate d orbitals Fe's Mössbauer splittings were mostly 1.6 to 3 times too large."}, "notes": ["The gradients are for atoms at rest. Vzz is the tensor's principal value of largest size. A coupling is the size of eQVzz/h, for the isotope's tabulated quadrupole moment Q (Stone, IAEA, INDC(NDS)-0833, 2021).", "The gradients are those of the magnetic state, whose order, uneven filling of the orbitals or slight distortion can give a site a gradient or an asymmetry that the structure's symmetry forbids. Where it makes a site's atoms differ, the largest is given. An NQR line leaves out the hyperfine field of that order, which would split it.", "The remaining notes are on the crystal's structure and ground state.", "r²SCAN puts the magnetic metals Cr, Fe and Co too low in energy beside many of their compounds, so one that has been made can seem unstable, most of all where that element is among its competing phases.", "r²SCAN can give a metal moments that are too large, or that the real one lacks, and can choose the wrong order."], "caution": "Some of these results are doubtful; see the notes after them.", "values": {"sites": {"Ti": {"Vzz_1e21_V_per_m2": 0.94, "asymmetry": 0.79, "isotope": "49Ti", "quadrupole_coupling_size_MHz": 5.62, "highest_NQR_line_MHz": 1.12}, "Co": {"Vzz_1e21_V_per_m2": 4.19, "asymmetry": 0.5, "isotope": "59Co", "quadrupole_coupling_size_MHz": 42.6, "highest_NQR_line_MHz": 8.89}, "Rh": {"Vzz_1e21_V_per_m2": -7.99, "asymmetry": 0.24}, "Cu": {"Vzz_1e21_V_per_m2": 2.52, "asymmetry": 0.38, "Vzz_axis": "along b", "isotope": "63Cu", "quadrupole_coupling_size_MHz": 13.4, "highest_NQR_line_MHz": 6.86}}}, "structure": {"cell": {"a": 3.51, "b": 3.775, "c": 3.833}, "sites": [["Ti", "1a", 0, 0, 0], ["Co", "1d", 0.5, 0, 0.5], ["Rh", "1f", 0.5, 0.5, 0], ["Cu", "1g", 0, 0.5, 0.5]], "relaxed_in": "r²SCAN", "starting_structure": "a calculated one from the Alexandria database"}, "ground_state": {"method": "r²SCAN", "program": "dft", "energy_above_hull_meV_per_atom": 63, "magnetic_order": "ferromagnetic"}, "notes_on_the_results": {"notes": ["By Löwdin's projections, Cu's d orbitals hold 9.66 electrons, and dxy + dx²−y² − (dxz + dyz)/2 − dz² is +0.02, with z along the axis of Vzz. These counts move charge from anions to cations, so they compare only between sites with like neighbours, and to about 0.03 electron. A positive imbalance makes Vzz more positive, but uneven p orbitals, which aren't counted, often outweigh it.", "At Ti, Co and Rh, a coarser mesh of k-points may change the gradient by up to a quarter, or by 0.04 × 10²¹ V/m² where it is small."]}, "run_times": {"this_property": ["r²SCAN single point with electric field gradients, 2 runs (4 atoms, spin-polarised): 86 s (7,616 k-points) and 3.2 min (19,320 k-points) on 16 vCPUs (AMD EPYC).", "r²SCAN single point (4 atoms, 4,200 k-points, spin-polarised): 60 s on 16 vCPUs (AMD EPYC).", "Together these used 90 vCPU-minutes."]}}